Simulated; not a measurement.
{"formula": "SrCo2Br6", "space_group": "C2/c", "property": "Bader charges", "method": {"name": "r²SCAN+U+rVV10 (U = 2.3 eV on Co), with Bader's analysis of the density", "program": "our DFT code", "known_error": "In our tests on over 100 crystals, our DFT code's and VASP's mean charges of an element differed by 0.01 e in the median, and by about 0.3 e at most, in perchlorates, where our DFT code's match a calculation with all the electrons."}, "notes": ["Sites are numbered by element in the order of the structure's list, and are given only where an element's atoms differ by 0.05 e or more.", "A Bader charge is not an oxidation state: in a salt it's usually smaller, and in an alloy it also counts how the atoms share the space.", "Our own script averages the atoms' charges, and gives any maximum of the density on a bond between two like atoms of a non-metal or metalloid to those atoms.", "The remaining notes are on the crystal's structure and ground state.", "In our tests on five chlorides and bromides, the gap in r²SCAN with a U was up to 1.5 eV too narrow.", "r²SCAN+U+rVV10 can choose the wrong magnetic order, or give one to a crystal that really has none."], "caution": "The crystal's structure or ground state is in some doubt; see the notes after the results.", "structure": {"cell": {"a": 13.985, "b": 11.54, "c": 7.215, "beta": 109.73}, "sites": [["Sr", "4e", 0, 0.1593, 0.25], ["Co", "8f", 0.1953, 0.4329, 0.2288], ["Br", "8f", 0.1217, 0.0576, 0.6554], ["Br", "8f", 0.1232, 0.2716, 0.0264], ["Br", "8f", 0.1385, 0.3975, 0.5117]], "relaxed_in": "r²SCAN+U+rVV10 (U = 2.3 eV on Co)", "starting_structure": "a calculated one from the Alexandria database"}, "values": {"mean_charges_e": {"Sr": 1.61, "Co": 1.1, "Br": -0.63}, "charges_of_unlike_sites_e": {"Br1": -0.67, "Br2": -0.63, "Br3": -0.6}, "mean_basin_volumes_Å3": {"Sr": 19.7, "Co": 14.1, "Br": 37.5}}, "ground_state": {"method": "r²SCAN+U+rVV10", "program": "our DFT code", "energy_above_hull_meV_per_atom": 77, "magnetic_order": "antiferromagnetic"}, "notes_on_the_results": {"notes": ["The remaining notes are on the crystal's structure and ground state.", "The crystal's relaxation moved far from the starting structure."]}, "run_times": {"this_property": ["Our DFT code, r²SCAN+U+rVV10 single point with Bader charges (18 atoms, 75 k-points, spin-polarised): 78 s on 16 vCPUs (Intel Xeon)."]}}